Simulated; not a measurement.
{"formula": "Ti4O7", "space_group": "P1", "property": "refractive index and optical absorption", "method": {"name": "r²SCAN+U by independent particles, moved to HSE06's gap, without excitons, local fields, phonons or spin–orbit coupling", "program": "dft", "known_error": "We have no test on magnets, and in our tests on 54 other crystals with direct gaps over 1.2 eV, it missed the refractive index measured below the gap by 3% on average."}, "notes": ["In a magnet one shift for all transitions is crude, and those within an ion's own shell, which colour many such crystals, are missing.", "HSE06 can hold up moments and open a false gap in a compound that is really a metal, as many with one d electron or a mixed valence are.", "The onsets share the error of HSE06's gap. In our tests on seven magnetic oxides of Ti or V, HSE06's gap was 0.9 to 2.2 eV wider than the measured one.", "The remaining notes are on the crystal's structure and ground state.", "r²SCAN+U can choose the wrong magnetic order, or give one to a crystal that really has none.", "A U can give moments to a compound with one d electron that really has none, as it does the metal SrVO₃, and VO₂, whose ions really pair.", "With a U, an order of the d orbitals can distort a crystal far more than it really does."], "caution": "The crystal's structure or ground state is in some doubt; see the notes after the results.", "structure": {"cell": {"a": 5.651, "b": 6.948, "c": 7.138, "alpha": 63.92, "beta": 71.25, "gamma": 75.47}, "sites": [["Ti", "1a", 0, 0, 0], ["Ti", "1a", 0.0019, 0.9982, 0.5052], ["Ti", "1a", 0.4323, 0.7323, 0.3201], ["Ti", "1a", 0.4498, 0.7482, 0.8139], ["Ti", "1a", 0.5157, 0.2787, 0.6556], ["Ti", "1a", 0.5365, 0.2651, 0.1543], ["Ti", "1a", 0.8978, 0.4734, 0.6713], ["Ti", "1a", 0.9143, 0.467, 0.1715], ["O", "1a", 0.0903, 0.701, 0.4903], ["O", "1a", 0.1259, 0.8873, 0.7602], ["O", "1a", 0.176, 0.2583, 0.7915], ["O", "1a", 0.2561, 0.4642, 0.0498], ["O", "1a", 0.3323, 0.8284, 0.0657], ["O", "1a", 0.3738, 0.0242, 0.3201], ["O", "1a", 0.5115, 0.4273, 0.3369], ["O", "1a", 0.5412, 0.5962, 0.6147], ["O", "1a", 0.6303, 0.9782, 0.6531], ["O", "1a", 0.6876, 0.2038, 0.8976], ["O", "1a", 0.7431, 0.5399, 0.9384], ["O", "1a", 0.802, 0.7434, 0.1792], ["O", "1a", 0.8828, 0.1532, 0.2176], ["O", "1a", 0.9146, 0.3208, 0.4752]], "relaxed_in": "r²SCAN+U (U = 1.4 eV on Ti)", "starting_structure": "a measured one from the Crystallography Open Database"}, "values": {"refractive_index_at_long_wavelengths": 2.75, "electronic_permittivity": 7.54, "refractive_index_at_589_nm": 1.8, "refractive_index_at_589_nm_by_polarisation": {"at 53° from b": 1.61, "at 36° from c": 1.98, "at 37° from a": 2.16}, "birefringence_at_long_wavelengths": 0.372, "birefringence_at_589_nm": 0.546, "abbe_number": null, "onset_of_direct_absorption_at_1_per_μm_eV": 1.26, "onset_above_band_gap_eV": 0.03, "onset_of_direct_absorption_at_10_per_μm_eV": 1.36, "direct_absorption_at_589_nm_per_μm": 25, "efficiency_of_an_ideal_solar_cell_0.5_μm_thick_by_direct_absorption_percent": 32.0}, "ground_state": {"method": "r²SCAN+U", "program": "dft", "energy_above_hull_meV_per_atom": 0, "magnetic_order": "antiferromagnetic"}, "notes_on_the_results": {"notes": ["Every transition is moved up by 0.59 eV, which makes the least direct gap 1.25 eV, as in HSE06. That is also its band gap, to within 0.02 eV.", "The transition across r²SCAN+U's least direct gap is weak: its Kane energy 2|p|²/m is 0.08 eV, as a mean over polarisations. That is summed over the 2 transitions within about 0.03 eV of the lowest. No transition at that point up to 3.0 eV higher has a mean Kane energy of 1 eV.", "The polarisations' onsets lie close together: their spread, from where one reaches 1 per μm to where all do, is 0.04 eV.", "Up to 8 eV, the mean ε₂, smoothed, has peaks of 8.1 at 1.7 eV and 6.3 at 5.7 eV.", "Light of 589 nm lies above the direct gap, so the index there is the real part of a complex one, which we haven't tested and which can change fast with the wavelength. The mean index doesn't rise from 656 nm to 486, where it is 2.17 and 1.87, so it has no Abbe number.", "Sunlight (AM1.5G) offers 38.4 mA/cm² above the band gap of 1.23 eV, of which a film 500 nm thick on a mirror, with no reflection at its front, absorbs 37.1. With only the radiative loss of a perfect absorber with that gap, a film's efficiency would be 32.0%.", "The remaining notes are on the crystal's structure and ground state.", "The crystal's relaxation began in space group P-1 with 22 atoms in the primitive cell, and didn't keep that symmetry.", "Learned potentials relaxed some other structures of this formula and put them higher, and DFT didn't calculate them, so one may still be lower."]}, "run_times": {"this_property": ["HSE06 single point with band energies (44 atoms, 18 k-points, bands at 4 k-points, spin-polarised): 17 min on 32 vCPUs (Intel Xeon).", "r²SCAN+U single point with independent-particle optics, 2 runs (44 atoms, 96 k-points, spin-polarised): 7.1 min (1 k-point for the optics, 134 empty bands) and 2.5 h (192 empty bands) on 16 vCPUs.", "Together these used 51 vCPU-hours."]}}